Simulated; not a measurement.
{"formula": "LaFeNiAs2", "space_group": "I-4m2", "property": "relaxed structure and formation energy", "method": {"name": "r²SCAN", "program": "our DFT code", "known_error": "On magnetic metals in our tests, it missed measured formation enthalpies by 0.08 eV per atom and volumes by 2% on average. Its competing phases and elements may have used any of our builds. Put on one zero, their energies agreed within 0.13 meV per atom in nine of ten, but about one magnetic run in fifty ended in another state."}, "notes": ["A learned potential took the relaxation's first steps, and DFT finished it. No distortion of lower symmetry was looked for, except any that an order of spins or orbitals brings, so the crystal may be unstable against one.", "The hull is built from a list of measured and predicted phases of these elements, in the same method. Most of those were relaxed by a learned potential and then loosely by DFT, which in a few left the potential's cell as it was.", "In our tests the cohesive energies of 22 transition metals missed by 0.4 eV per atom on average, and a compound carries its elements' errors in proportion.", "The states at the Fermi level are averaged over about 0.1 eV.", "Our list of phases has no other structure of this formula, so none was compared.", "r²SCAN puts the magnetic metals Cr, Fe and Co too low in energy beside many of their compounds, so one that has been made can seem unstable, most of all where that element is among its competing phases. In our tests, the formation energies of CoSb, Co₂P, Zr₂Co, HfCo₂, FeGe, FeSi and Cr₃Si lay about 0.1 to 0.2 eV per atom above measured ones, but those of Pt's alloys with Cr or Fe (CrPt₃, FePt, FePt₃ and Fe₃Pt) lay about as far below.", "r²SCAN can give a metal moments that are too large, or that the real one lacks, and can choose the wrong order."], "structure": {"cell": {"a": 4.012, "c": 11.307}, "sites": [["La", "2a", 0, 0, 0], ["Fe", "2c", 0, 0.5, 0.25], ["Ni", "2d", 0, 0.5, 0.75], ["As", "4e", 0, 0, 0.361]], "relaxed_in": "r²SCAN", "before_relaxation": {"source": "a calculated one from the Alexandria database", "space_group": "I-4m2", "cell": {"a": 4.075, "c": 10.708}, "sites": [["La", "2a", 0, 0, 0], ["Fe", "2c", 0, 0.5, 0.25], ["Ni", "2d", 0, 0.5, 0.75], ["As", "4e", 0, 0, 0.3631]]}}, "values": {"formation_energy_eV_per_atom": -0.812, "energy_above_hull_meV_per_atom": 46, "cohesive_energy_eV_per_atom": 4.61, "band_gap_eV": 0.0, "states_at_fermi_level_per_eV_per_atom": 0.55, "unenhanced_sommerfeld_coefficient_mJ_per_K2_per_mol_of_atoms": 1.29, "density_g_per_cm3": 7.36, "volume_Å3_per_atom": 18.2, "magnetic_order": "antiferromagnetic", "kind_of_order_is_decided_in_this_method": true, "net_moment_μB_per_formula_unit": 0.0, "dimensions_of_bonding": 3, "is_polar": false, "nearest_neighbours_Å": {"Fe–As": 2.37, "Ni–As": 2.37, "La–As": 3.24}, "neighbours": {"La": "8 As at 3.24 Å, 4 Fe at 3.47 Å, 4 Ni at 3.47 Å and 4 La at 4.01 Å [distorted LaAs₈ cube; 2 more As at 4.08 Å]", "Fe": "4 As at 2.37 Å, 4 Ni at 2.84 Å and 4 La at 3.47 Å [FeAs₄ tetrahedron, angles 106 to 116°]", "Ni": "4 As at 2.37 Å, 4 Fe at 2.84 Å and 4 La at 3.47 Å [NiAs₄ tetrahedron, angles 106 to 116°]", "As": "2 Fe at 2.37 Å, 2 Ni at 2.37 Å and 4 La at 3.24 Å"}, "lowest_mixture_of_other_formulas": [{"formula": "LaAs", "space_group": "Fm-3m", "share_of_atoms": 0.4, "formation_energy_eV_per_atom": -1.838, "structure_is_from": "the Materials Project"}, {"formula": "Ni11As8", "space_group": "P4_12_12", "share_of_atoms": 0.291, "formation_energy_eV_per_atom": -0.309, "structure_is_from": "the Materials Project"}, {"formula": "Fe14As", "space_group": "P-1", "share_of_atoms": 0.214, "formation_energy_eV_per_atom": -0.029, "structure_is_from": "our own calculations"}, {"formula": "NiAs2", "space_group": "Pnnm", "share_of_atoms": 0.095, "formation_energy_eV_per_atom": -0.28, "structure_is_from": "the Materials Project"}], "energy_above_that_mixture_meV_per_atom": 46}, "repeats": [{"of": "relaxation and ground state", "report": ["VASP relaxed LaFeNiAs₂ again in r²SCAN, from our DFT code's structure but with its own starting spins, with VASP's own PAW files and energies of the elements. Our DFT code's values are in brackets.", "It has space group I-4m2, with a = 4.014 Å (4.012 Å), c = 11.265 Å (11.307 Å).", "Formation energy: −0.816 eV per atom (−0.812).", "Volume: 18.15 Å³ per atom (18.20).", "Gap: 0.00 eV (0.00).", "Net moment: 0.00 μB per formula unit (0.00).", "Largest site moment: 2.62 μB (2.63).", "Magnetism: antiferromagnetic, with no net moment. Spins are opposed in all of the Fe–Fe pairs at 4.01 Å and in none at 5.68 Å. The spins form alternating (110) layers, 2.8 Å apart. The moments within atomic spheres, whose radii are about 0.4 of each atom's shortest bond and so grow with it, are Fe ±2.62 μB.", "This is the lowest state found from nine collinear starts. On the structure relaxed from parallel spins, rougher runs with fewer k-points give the states these energies in meV per Fe, by the share of Fe–Fe pairs that are opposed: this order (all at 4.05 Å and half at 6.17 Å), −152; half at 4.05 Å and half at 6.17 Å, −33; none at 4.05 Å and all at 6.17 Å, −30; parallel, 0. With each relaxed and with the full k-points, this state lies 172 meV per Fe below parallel spins. The list leaves out the state without moments, which lies at +718."], "run_times": {"this_calculation": ["The learned potential PET-OMat, finite-difference Hessian to precondition DFT's relaxation, 3 runs: from 8 s (10 atoms) to 9 s (5 atoms) on 4 vCPUs (AMD EPYC), summing to 26 s."]}}], "notes_on_the_results": {"notes": ["Through its 8 As, La shares faces with 4 La, edges with 4 La, 4 Fe and 4 Ni, and corners with 8 Fe and 8 Ni. Through its 4 As, Fe shares edges with 4 La and 4 Ni, and corners with 8 La and 4 Fe (Fe–As–Fe 116°). Through its 4 As, Ni shares edges with 4 La and 4 Fe, and corners with 8 La and 4 Ni (Ni–As–Ni 116°).", "The formation energy is relative to double hcp La, ferromagnetic bcc Fe, ferromagnetic fcc Ni and black As (not its usual form)."]}, "run_times": {"relaxation_and_ground_state": ["The learned potential PET-OMat, first guess at the structure, which DFT may not use (5 atoms): 8 s on 4 vCPUs (AMD EPYC).", "Our DFT code, r²SCAN single point, 14 runs: from 8 s (5 atoms, 512 k-points, light settings) to 35 s (10 atoms, 256 k-points, spin-polarised, light settings) on 4 vCPUs (AMD EPYC), summing to 4.5 min.", "Our DFT code, r²SCAN single point, 6 runs (10 atoms, spin-polarised): from 15 s to 32 s (both of those: 256 k-points, light settings) on 16 vCPUs (AMD EPYC), summing to 2.2 min.", "Our DFT code, r²SCAN relaxation, 2 runs (spin-polarised, 6 steps): 14 s (5 atoms, 512 k-points) and 17 s (10 atoms, 200 k-points) on 16 vCPUs (AMD EPYC).", "Our DFT code, r²SCAN single point with band energies (10 atoms, 560 k-points, bands at 207 k-points, spin-polarised): 37 s on 16 vCPUs (AMD EPYC).", "Together these used 73 vCPU-minutes."]}}